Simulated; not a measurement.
{"formula": "Zr5Ge2Bi2", "space_group": "Cmce", "property": "electric field gradients and quadrupole couplings", "method": {"name": "r²SCAN", "program": "dft", "known_error": "In our tests on 74 crystals, 83 quadrupole couplings of various elements lay typically 10% from the measured ones, and within 25% four times in five, though small ones can be far off."}, "notes": ["The gradients are for atoms at rest. Vzz is the tensor's principal value of largest size. A coupling is the size of eQVzz/h, for the isotope's tabulated quadrupole moment Q (Stone, IAEA, INDC(NDS)-0833, 2021, and for Bi arXiv:2503.19488). A site's number counts its element's sites in the structure's order. The gradients are calculated with harder PAW data than usual, which can change the gradients at elements other than Bi by about a tenth.", "Spin–orbit coupling is left out, which can move the gradients at and beside Bi. In our tests it moved some heavy elements' by next to nothing, and Bi's in Bi₂Se₃ by over half."], "caution": "Some of these results are doubtful; see the notes after them.", "values": {"sites": {"Zr1": {"Vzz_1e21_V_per_m2": 5.66, "asymmetry": 0.33, "isotope": "91Zr", "quadrupole_coupling_size_MHz": 24.1, "highest_NQR_line_MHz": 7.08}, "Zr2": {"Vzz_1e21_V_per_m2": -1.05, "asymmetry": 0.73, "isotope": "91Zr", "quadrupole_coupling_size_MHz": 4.46, "highest_NQR_line_MHz": 1.24}, "Ge": {"Vzz_1e21_V_per_m2": 6.69, "asymmetry": 0.12, "isotope": "73Ge", "quadrupole_coupling_size_MHz": 31.7, "highest_NQR_line_MHz": 5.28}, "Bi": {"Vzz_1e21_V_per_m2": 18.1, "asymmetry": 0.39, "Vzz_axis": "at 79° to its shortest bond (to Zr)", "isotope": "209Bi", "quadrupole_coupling_size_MHz": 185, "highest_NQR_line_MHz": 30.4}}}, "structure": {"cell": {"a": 14.588, "b": 7.419, "c": 7.366}, "sites": [["Zr", "4a", 0, 0, 0], ["Zr", "16g", 0.122, 0.1622, 0.3324], ["Ge", "8f", 0, 0.1316, 0.6302], ["Bi", "8d", 0.2086, 0, 0]], "relaxed_in": "r²SCAN", "starting_structure": "a calculated one from the Alexandria database"}, "ground_state": {"method": "r²SCAN", "program": "dft", "energy_above_hull_meV_per_atom": 0, "magnetic_order": "none"}, "notes_on_the_results": {"notes": ["By Löwdin's projections, Bi's p orbital along the axis of Vzz holds 1.21 electrons, and the two across it 1.25 each on average. These counts move charge from anions to cations, so they compare only between sites with like neighbours, and to about 0.03 electron. In our tests an imbalance of under 0.2 electron followed the gradient poorly.", "At Zr1, Zr2 and Ge, a coarser mesh of k-points may change the gradient by up to a quarter, or by 0.04 × 10²¹ V/m² where it is small."]}, "run_times": {"this_property": ["r²SCAN single point with electric field gradients, 2 runs (18 atoms, 800 eV cutoff): 53 s (256 k-points) and 80 s (432 k-points) on 16 vCPUs (AMD EPYC).", "r²SCAN single point (18 atoms, 256 k-points): 30 s on 16 vCPUs (AMD EPYC).", "Together these used 43 vCPU-minutes."]}}